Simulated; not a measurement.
{"formula": "V3FeRu2", "space_group": "Cmmm", "property": "electric field gradients and quadrupole couplings", "method": {"name": "r²SCAN", "program": "dft", "known_error": "In our tests on 74 crystals, none a known magnet or with a U, 83 quadrupole couplings lay typically 10% from the measured ones, but small ones can be far off, and in four salts with nearly degenerate d orbitals Fe's Mössbauer splittings were mostly 1.6 to 3 times too large."}, "notes": ["The gradients are for atoms at rest. Vzz is the tensor's principal value of largest size. A coupling is the size of eQVzz/h, for the isotope's tabulated quadrupole moment Q (Stone, IAEA, INDC(NDS)-0833, 2021). A site's number counts its element's sites in the structure's order.", "The gradients are those of the magnetic state, whose order, uneven filling of the orbitals or slight distortion can give a site a gradient or an asymmetry that the structure's symmetry forbids. Where it makes a site's atoms differ, the largest is given. An NQR line leaves out the hyperfine field of that order, which would split it.", "The remaining notes are on the crystal's structure and ground state.", "r²SCAN puts the magnetic metals Cr, Fe and Co too low in energy beside many of their compounds, so one that has been made can seem unstable, most of all where that element is among its competing phases.", "r²SCAN can give a metal moments that are too large, or that the real one lacks, and can choose the wrong order."], "caution": "Some of these results are doubtful; see the notes after them.", "values": {"sites": {"V1": {"Vzz_1e21_V_per_m2": -0.52, "asymmetry": 0.25, "Vzz_axis": "along c", "isotope": "51V", "quadrupole_coupling_size_MHz": 0.653, "highest_NQR_line_MHz": 0.139}, "V2": {"Vzz_1e21_V_per_m2": -0.28, "asymmetry": 0.76, "Vzz_axis": "at 56° to its shortest bond (to Fe)", "isotope": "51V", "quadrupole_coupling_size_MHz": 0.353, "highest_NQR_line_MHz": 0.071}, "Fe": {"Vzz_1e21_V_per_m2": -0.77, "asymmetry": 0.28}, "Ru1": {"Vzz_1e21_V_per_m2": 2.6, "asymmetry": 0.47, "isotope": "101Ru", "quadrupole_coupling_size_MHz": 28.9, "highest_NQR_line_MHz": 8.34}, "Ru2": {"Vzz_1e21_V_per_m2": -1.05, "asymmetry": 0.76, "isotope": "101Ru", "quadrupole_coupling_size_MHz": 11.7, "highest_NQR_line_MHz": 3.21}, "Ru3": {"Vzz_1e21_V_per_m2": -1.28, "asymmetry": 0.18, "isotope": "101Ru", "quadrupole_coupling_size_MHz": 14.2, "highest_NQR_line_MHz": 4.24}}}, "structure": {"cell": {"a": 4.182, "b": 12.6, "c": 5.921}, "sites": [["V", "4k", 0, 0, 0.246], ["V", "8n", 0, 0.3302, 0.2407], ["Fe", "4i", 0, 0.1632, 0], ["Ru", "2b", 0.5, 0, 0], ["Ru", "2c", 0.5, 0, 0.5], ["Ru", "4j", 0, 0.1663, 0.5]], "relaxed_in": "r²SCAN", "starting_structure": "a calculated one from the Alexandria database"}, "ground_state": {"method": "r²SCAN", "program": "dft", "energy_above_hull_meV_per_atom": 68, "magnetic_order": "antiferromagnetic", "kind_of_order_is_decided_in_this_method": false}, "notes_on_the_results": {"notes": ["At V1, a coarser mesh of k-points changes the gradient by 8%.", "At V2, a coarser mesh of k-points changes the gradient by 12%.", "By Löwdin's projections, V1's d orbitals hold 3.87 electrons, and dxy + dx²−y² − (dxz + dyz)/2 − dz² is −0.02, with z along the axis of Vzz; V2's d orbitals hold 3.89 electrons, and dxy + dx²−y² − (dxz + dyz)/2 − dz² is 0.00, with z along the axis of Vzz. These counts move charge from anions to cations, so they compare only between sites with like neighbours, and to about 0.03 electron. A positive imbalance makes Vzz more positive, but uneven p orbitals, which aren't counted, often outweigh it.", "At Fe, Ru1, Ru2 and Ru3, a coarser mesh of k-points may change the gradient by up to a quarter, or by 0.04 × 10²¹ V/m² where it is small.", "The remaining notes are on the crystal's structure and ground state.", "The magnetic order is undecided, since the lowest states are too close to rank with confidence."]}, "run_times": {"this_property": ["r²SCAN single point with electric field gradients, 2 runs (12 atoms, spin-polarised): 2.2 min (560 k-points) and 3.9 min (1,200 k-points) on 16 vCPUs (Intel Xeon).", "r²SCAN single point (12 atoms, 560 k-points, spin-polarised): 3.2 min on 16 vCPUs (Intel Xeon).", "Together these used 2.5 vCPU-hours."]}}